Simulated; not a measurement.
{"formula": "Mg2V3O8", "space_group": "C2/m", "property": "spontaneous polarisation and its reversal", "method": {"name": "the symmetry of the structure as r²SCAN+U (U = 1 eV on V) relaxed it, within 0.03 Å", "program": "dft", "known_error": "A shallow polar well can be lost in this method, as that of SbSI, a real ferroelectric, was in our tests."}, "notes": ["The remaining notes are on the crystal's structure and ground state.", "r²SCAN+U can choose the wrong magnetic order, or give one to a crystal that really has none.", "A U can give moments to a compound with one d electron that really has none, as it does the metal SrVO₃, and VO₂, whose ions really pair."], "caution": "The crystal's structure or ground state is in some doubt; see the notes after the results.", "values": {"spontaneous_polarisation_μC_per_cm2": 0}, "structure": {"cell": {"a": 10.312, "b": 5.971, "c": 4.773, "beta": 110.72}, "sites": [["Mg", "4i", 0.2754, 0, 0.8456], ["V", "2a", 0, 0, 0], ["V", "4h", 0, 0.27, 0.5], ["O", "4i", 0.1065, 0, 0.4006], ["O", "4i", 0.3961, 0, 0.5834], ["O", "8j", 0.1165, 0.2238, 0.8932]], "relaxed_in": "r²SCAN+U (U = 1 eV on V)", "starting_structure": "a calculated one from the Alexandria database"}, "ground_state": {"method": "r²SCAN+U", "program": "dft", "energy_above_hull_meV_per_atom": 55, "magnetic_order": "antiferromagnetic"}, "notes_on_the_results": {"notes": ["The polar starting structure relaxes into one that isn't polar, and so has nothing to reverse.", "The remaining notes are on the crystal's structure and ground state.", "The crystal's relaxation began in space group P2 with 26 atoms in the primitive cell, and ended within 0.03 Å of the higher symmetry of space group C2/m.", "Another structure of this formula, one from the Materials Project in space group P31c, lies 12 meV per atom below the crystal.", "Relaxing the crystal in its magnetic order failed or led to another order, so its structure is not its own minimum."]}}